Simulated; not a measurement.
{"formula": "Nb3SBrCl6", "space_group": "P3m1", "property": "effective masses", "method": {"name": "r²SCAN+rVV10 without spin–orbit coupling or phonons, as the bare bands' conductivity masses, averaged over each edge's carriers at 300 K", "program": "The DFT code and BoltzTraP2 26.3.1"}, "notes": ["A carrier's mass is the harmonic mean over directions.", "The distance to the next band is the least at one k-point, among the states within 0.1 eV of the edge."], "caution": "Some of these results are doubtful; see the notes after them.", "values": {"electron_mass_mₑ": 3.7, "electron_masses_by_direction_mₑ": {"in the ab plane": 7.3, "along c": 1.8}, "electron_density_of_states_mass_mₑ": 6.1, "effective_density_of_conduction_states_at_300_K_per_cm3": 3.8e+20, "conduction_bottom_at": "M", "distance_to_the_next_conduction_band_eV": 0.71, "hole_mass_mₑ": 7.9, "hole_masses_by_direction_mₑ": {"in the ab plane": 7.5, "along c": 8.9}, "hole_density_of_states_mass_mₑ": 11, "effective_density_of_valence_states_at_300_K_per_cm3": 9.1e+20, "valence_top_at": "M", "distance_to_the_next_valence_band_eV": 0.02}, "structure": {"cell": {"a": 6.861, "c": 6.086}, "sites": [["Nb", "3d", 0.1375, 0.8625, 0], ["S", "1a", 0, 0, 0.287], ["Br", "1b", "1/3", "2/3", 0.7493], ["Cl", "3d", 0.5002, 0.4998, 0.2174], ["Cl", "3d", 0.8326, 0.1674, 0.7439]], "relaxed_in": "r²SCAN+rVV10", "starting_structure": "a calculated one from the Open Quantum Materials Database"}, "ground_state": {"method": "r²SCAN+rVV10", "program": "dft", "energy_above_hull_meV_per_atom": 0, "magnetic_order": "none"}, "notes_on_the_results": {"notes": ["The gap of these bands, 1.02 eV, is well under HSE06's with spin–orbit coupling, 1.71, so their edges may be other states than the real ones, or have other shapes.", "The remaining notes are on the crystal's structure and ground state.", "At its size, the gap in r²SCAN+rVV10 is typically 20 to 40% too narrow, by our tests, and can be under half the real one."], "on_the_method": {"known_error": "We have no test on bands as narrow as its electrons' and holes', whose masses depend strongly on the functional, and whose real carriers often hop as small polarons."}}, "run_times": {"this_property": ["r²SCAN+rVV10 single point with band energies (11 atoms, 48 k-points, bands at 31 k-points): 9 s on 4 vCPUs (AMD EPYC).", "r²SCAN+rVV10 single point with band energies, 3 runs (11 atoms, 48 k-points): from 12 s (bands at 320 k-points) to 15 s (bands at 142 k-points) on 16 vCPUs, summing to 40 s.", "BoltzTraP2, band interpolation and Boltzmann transport (11 atoms, 3 bands, 145 irreducible k-points): 3 s on 4 vCPUs (Intel Xeon).", "Together these used 11 vCPU-minutes."]}}